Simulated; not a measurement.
{"formula": "Er2Cu(SO4)2(TeO3)2", "space_group": "P-1", "property": "electric field gradients and quadrupole couplings", "method": {"name": "r²SCAN+U (U = 3 eV on Cu)", "program": "our DFT code", "known_error": "In our tests on 74 crystals, none a known magnet or with a U, 83 quadrupole couplings lay typically 10% from the measured ones, but small ones can be far off, and in four salts with nearly degenerate d orbitals Fe's Mössbauer splittings were mostly 1.6 to 3 times too large."}, "notes": ["The gradients are for atoms at rest. Vzz is the tensor's principal value of largest size. A coupling is the size of eQVzz/h, for the isotope's tabulated quadrupole moment Q (Stone, IAEA, INDC(NDS)-0833, 2021). A site's number counts its element's sites in the structure's order.", "Spin–orbit coupling is left out, which can move the gradients at and beside Te. In our tests it moved some heavy elements' by next to nothing, and Bi's in Bi₂Se₃ by over half.", "The gradients are those of the magnetic state, whose order, uneven filling of the orbitals or slight distortion can give a site a gradient or an asymmetry that the structure's symmetry forbids. Where it makes a site's atoms differ, the largest is given. An NQR line leaves out the hyperfine field of that order, which would split it.", "Any hyperfine field from the 4f moments of Er is left out.", "The remaining notes are on the crystal's structure and ground state.", "Er is calculated as trivalent, with its 4f electrons held in the core, so their moment and levels are left out. Its PAW file is pslibrary's, regenerated with an added f projector that was set by agreement with VASP.", "VASP's runs for spin–orbit coupling didn't start from the ground state's filling of the orbitals, and with a U they may have ended in others.", "In our tests on ten oxides and oxychlorides of divalent Cu, the gap in r²SCAN with a U missed measured ones by 0.4 eV on average, and was from 1.0 too narrow to 0.4 too wide.", "The ground state's values with spin–orbit coupling are our DFT code's without it, plus the changes that VASP finds in r²SCAN+U, since our DFT code can't add it with our PAW files that hold 4f electrons in the core.", "r²SCAN+U can choose the wrong magnetic order, or give one to a crystal that really has none."], "caution": "Some of these results are doubtful; see the notes after them.", "structure": {"cell": {"a": 5.145, "b": 7.788, "c": 8.062, "alpha": 62.61, "beta": 73.98, "gamma": 85.14}, "sites": [["Er", "2i", 0.0672, 0.2509, 0.5206], ["Cu", "1a", 0, 0, 0], ["Te", "2i", 0.492, 0.7261, 0.1554], ["S", "2i", 0.2566, 0.7475, 0.749], ["O", "2i", 0.1419, 0.7454, 0.937], ["O", "2i", 0.1446, 0.585, 0.7379], ["O", "2i", 0.1767, 0.9231, 0.5914], ["O", "2i", 0.2509, 0.9272, 0.1598], ["O", "2i", 0.2502, 0.5583, 0.3907], ["O", "2i", 0.2724, 0.1882, 0.7521], ["O", "2i", 0.4466, 0.2611, 0.2883]], "relaxed_in": "r²SCAN+U (U = 3 eV on Cu)", "starting_structure": "a measured one from the Crystallography Open Database"}, "values": {"sites": {"Er": {"Vzz_1e21_V_per_m2": null}, "Cu": {"Vzz_1e21_V_per_m2": -18.6, "asymmetry": 0.46, "Vzz_axis": "at 88° to its shortest bond (to O)", "isotope": "63Cu", "quadrupole_coupling_size_MHz": 99.0, "highest_NQR_line_MHz": 51.2}, "Te": {"Vzz_1e21_V_per_m2": -49.5, "asymmetry": 0.19}, "S": {"Vzz_1e21_V_per_m2": -1.72, "asymmetry": 0.84, "isotope": "33S", "quadrupole_coupling_size_MHz": 2.89, "highest_NQR_line_MHz": 1.61}, "O1": {"Vzz_1e21_V_per_m2": 13.0, "asymmetry": 0.09, "isotope": "17O", "quadrupole_coupling_size_MHz": 8.04, "highest_NQR_line_MHz": 2.41}, "O2": {"Vzz_1e21_V_per_m2": 12.6, "asymmetry": 0.23, "isotope": "17O", "quadrupole_coupling_size_MHz": 7.81, "highest_NQR_line_MHz": 2.32}, "O3": {"Vzz_1e21_V_per_m2": 13.1, "asymmetry": 0.2, "isotope": "17O", "quadrupole_coupling_size_MHz": 8.08, "highest_NQR_line_MHz": 2.41}, "O4": {"Vzz_1e21_V_per_m2": 9.42, "asymmetry": 0.46, "isotope": "17O", "quadrupole_coupling_size_MHz": 5.83, "highest_NQR_line_MHz": 1.68}, "O5": {"Vzz_1e21_V_per_m2": 10.3, "asymmetry": 0.09, "isotope": "17O", "quadrupole_coupling_size_MHz": 6.36, "highest_NQR_line_MHz": 1.9}, "O6": {"Vzz_1e21_V_per_m2": 9.52, "asymmetry": 0.81, "isotope": "17O", "quadrupole_coupling_size_MHz": 5.89, "highest_NQR_line_MHz": 1.61}, "O7": {"Vzz_1e21_V_per_m2": 13.6, "asymmetry": 0.09, "isotope": "17O", "quadrupole_coupling_size_MHz": 8.43, "highest_NQR_line_MHz": 2.52}}}, "ground_state": {"method": "r²SCAN+U", "program": "our DFT code", "energy_above_hull_meV_per_atom": 0, "magnetic_order_without_4f_moments": "antiferromagnetic"}, "notes_on_the_results": {"notes": ["In 10²¹ V/m², Vzz comes out as +6.91 (asymmetry 0.80) at Er. That isn't given as a value, since the 4f electrons are frozen as a round shell, which leaves out their own gradient.", "By Löwdin's projections, Cu's d orbitals hold 9.26 electrons, and dxy + dx²−y² − (dxz + dyz)/2 − dz² is −0.65, with z along the axis of Vzz. These counts move charge from anions to cations, so they compare only between sites with like neighbours, and to about 0.03 electron. A positive imbalance makes Vzz more positive, but uneven p orbitals, which aren't counted, often outweigh it.", "Where the asymmetry is near 1, Vzz's sign and axis say little.", "The remaining notes are on the crystal's structure and ground state.", "The electrons with a U may settle in several states, and this is the lowest that a search found in this cell."]}, "run_times": {"this_property": ["Our DFT code, r²SCAN+U single point with electric field gradients (42 atoms, 96 k-points, spin-polarised): 97 s on 16 vCPUs (AMD EPYC).", "Our DFT code, r²SCAN+U single point (42 atoms, 96 k-points, spin-polarised): 1.9 min on 16 vCPUs (AMD EPYC).", "Together these used 56 vCPU-minutes."]}}